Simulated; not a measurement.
{"formula": "MnPtGeO6", "space_group": "P-31c", "property": "electric field gradients and quadrupole couplings", "method": {"name": "r²SCAN+U (U = 1.7 eV on Mn)", "program": "dft", "known_error": "In our tests on 74 crystals, none a known magnet or with a U, 83 quadrupole couplings lay typically 10% from the measured ones, but small ones can be far off, and in four salts with nearly degenerate d orbitals Fe's Mössbauer splittings were mostly 1.6 to 3 times too large."}, "notes": ["The gradients are for atoms at rest. Vzz is the tensor's principal value of largest size. A coupling is the size of eQVzz/h, for the isotope's tabulated quadrupole moment Q (Stone, IAEA, INDC(NDS)-0833, 2021).", "Spin–orbit coupling is left out, which can move the gradients at and beside Pt. In our tests it moved some heavy elements' by next to nothing, and Bi's in Bi₂Se₃ by over half.", "The gradients are those of the magnetic state, whose order, uneven filling of the orbitals or slight distortion can give a site a gradient or an asymmetry that the structure's symmetry forbids. Where it makes a site's atoms differ, the largest is given. An NQR line leaves out the hyperfine field of that order, which would split it.", "The remaining notes are on the crystal's structure and ground state.", "In our tests on oxides, the gap in r²SCAN with a U missed measured ones by 0.5 eV on average, and was about as often too wide as too narrow.", "r²SCAN+U can choose the wrong magnetic order, or give one to a crystal that really has none."], "caution": "The crystal's structure or ground state is in some doubt; see the notes after the results.", "structure": {"cell": {"a": 4.908, "c": 8.363}, "sites": [["Mn", "2b", 0, 0, 0], ["Pt", "2c", "1/3", "2/3", 0.25], ["Ge", "2d", "2/3", "1/3", 0.25], ["O", "12i", 0.0167, 0.3438, 0.6247]], "relaxed_in": "r²SCAN+U (U = 1.7 eV on Mn)", "starting_structure": "a calculated one from the Alexandria database"}, "values": {"sites": {"Mn": {"Vzz_1e21_V_per_m2": -0.039, "asymmetry": 0.0, "Vzz_axis": "along c", "isotope": "55Mn", "quadrupole_coupling_size_MHz": 0.313, "highest_NQR_line_MHz": 0.094}, "Pt": {"Vzz_1e21_V_per_m2": null}, "Ge": {"Vzz_1e21_V_per_m2": 0.79, "asymmetry": 0.0, "isotope": "73Ge", "quadrupole_coupling_size_MHz": 3.73, "highest_NQR_line_MHz": 0.621}, "O": {"Vzz_1e21_V_per_m2": -14.8, "asymmetry": 0.4, "isotope": "17O", "quadrupole_coupling_size_MHz": 9.15, "highest_NQR_line_MHz": 2.66}}}, "ground_state": {"method": "r²SCAN+U", "program": "dft", "energy_above_hull_meV_per_atom": 117, "magnetic_order": "ferromagnetic", "kind_of_order_is_decided_in_this_method": false}, "notes_on_the_results": {"notes": ["In 10²¹ V/m², Vzz comes out as −4.33 (asymmetry 0.00) at Pt. That isn't given as a value, since it's what is left of large parts that cancel, on which our codes have disagreed.", "By Löwdin's projections, Mn's d orbitals hold 4.92 electrons, and dxy + dx²−y² − (dxz + dyz)/2 − dz² is −0.06, with z along the axis of Vzz. These counts move charge from anions to cations, so they compare only between sites with like neighbours, and to about 0.03 electron. A positive imbalance makes Vzz more positive, but uneven p orbitals, which aren't counted, often outweigh it.", "The remaining notes are on the crystal's structure and ground state.", "The magnetic order is undecided, since the lowest states are too close to rank with confidence.", "The gap depends on the order: in r²SCAN+U and on the same k-points, another state, with opposed spins and no net moment, has a gap of 0.38 eV.", "The electrons with a U may settle in several states, and this is the lowest that a search found in this cell."]}, "run_times": {"this_property": ["r²SCAN+U single point with electric field gradients, 2 runs (18 atoms, spin-polarised): 25 s (600 k-points) and 51 s (1,296 k-points) on 16 vCPUs (AMD EPYC).", "r²SCAN+U single point (18 atoms, 600 k-points, spin-polarised): 33 s on 16 vCPUs (AMD EPYC).", "Together these used 29 vCPU-minutes."]}}